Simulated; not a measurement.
{"formula": "MgZrPt", "space_group": "Pnma", "property": "relaxed structure and formation energy", "method": {"name": "r²SCAN", "program": "dft", "known_error": "On alloys and other crystals with few anions or none in our tests, it missed measured formation enthalpies by 0.05 eV per atom and volumes by 1.5% on average. Its competing phases and elements may have used any of our builds. Put on one zero, their energies agreed within 0.13 meV per atom in nine of ten, but about one magnetic run in fifty ended in another state."}, "notes": ["A learned potential took the relaxation's first steps, and DFT finished it. No distortion of lower symmetry was looked for, except any that an order of spins or orbitals brings, so the crystal may be unstable against one.", "The values with spin–orbit coupling rest on a further run, with no atom moved. All the others leave it out.", "The hull is built from a list of measured and predicted phases of these elements, in the same method. Most of those were relaxed by a learned potential and then loosely by DFT, which in a few left the potential's cell as it was.", "In our tests the cohesive energies of 22 transition metals missed by 0.4 eV per atom on average, and a compound carries its elements' errors in proportion.", "The states at the Fermi level are averaged over about 0.1 eV.", "The formation energy is relative to hcp Mg, ω-Zr (lower in r²SCAN than its usual form) and fcc Pt."], "values": {"formation_energy_eV_per_atom": -0.827, "energy_above_hull_meV_per_atom": 36, "cohesive_energy_eV_per_atom": 5.19, "band_gap_eV": 0.0, "states_at_fermi_level_per_eV_per_atom": 0.64, "unenhanced_sommerfeld_coefficient_mJ_per_K2_per_mol_of_atoms": 1.51, "density_g_per_cm3": 8.99, "volume_Å3_per_atom": 19.11, "magnetic_order": "none", "formation_energy_with_spin_orbit_eV_per_atom": -0.824, "band_gap_with_spin_orbit_eV": 0.0, "states_at_fermi_level_with_spin_orbit_per_eV_per_atom": 0.63, "dimensions_of_bonding": 3, "is_polar": false, "nearest_neighbours_Å": {"Zr–Pt": 2.66, "Mg–Pt": 2.69}, "neighbours": {"Mg": "4 Pt (1 at 2.69, 1 at 2.72 and 2 at 2.74 Å), 2 Mg at 3.00 Å and 6 Zr (1 at 3.16 and 5 at 3.22 Å) [distorted cuboctahedron]", "Zr": "5 Pt (1 at 2.66, 2 at 2.77 and 2 at 3.22 Å), 6 Mg (1 at 3.16 and 5 at 3.22 Å) and 4 Zr (2 at 3.49 and 2 at 3.57 Å)", "Pt": "5 Zr (1 at 2.66, 2 at 2.77 and 2 at 3.22 Å) and 4 Mg (1 at 2.69, 1 at 2.72 and 2 at 2.74 Å)"}, "shortest_distances_of_other_pairs_Å": {"Pt–Pt": 3.94}, "lowest_mixture_of_other_formulas": [{"formula": "Mg3Zr2Pt2", "space_group": "R-3m", "share_of_atoms": 0.778, "formation_energy_eV_per_atom": -0.734, "structure_is_by_analogy": true}, {"formula": "ZrPt", "space_group": "Cmcm", "share_of_atoms": 0.222, "formation_energy_eV_per_atom": -1.207, "structure_is_from": "the Materials Project"}], "energy_above_that_mixture_meV_per_atom": 12}, "structure": {"cell": {"a": 6.525, "b": 4.355, "c": 8.072}, "sites": [["Mg", "4c", 0.1381, 0.25, 0.0624], ["Zr", "4c", 0.0244, 0.25, 0.6738], ["Pt", "4c", 0.2267, 0.25, 0.3873]], "relaxed_in": "r²SCAN", "before_relaxation": {"source": "a calculated one from the Alexandria database", "space_group": "Pnma", "cell": {"a": 6.488, "b": 4.403, "c": 8.121}, "sites": [["Mg", "4c", 0.1413, 0.25, 0.0617], ["Zr", "4c", 0.0256, 0.25, 0.6762], ["Pt", "4c", 0.226, 0.25, 0.3865]]}}, "notes_on_the_results": {"notes": ["The crystal lies 36 meV per atom above another structure of this formula, one built by analogy with a form of CaPtGa, in space group Pnma too but with its atoms arranged differently. That structure has a formation energy of −0.863 eV per atom and 19.2 Å³ per atom, and is listed with 12 atoms in its primitive cell. On its own mesh of k-points, that structure's gap is zero in r²SCAN.", "The relaxed crystal is itself among the listed phases, one from Alexandria.", "No lower state came from starting with parallel or opposed spins."]}, "run_times": {"relaxation_and_ground_state": ["The learned potential PET-MAD, first guess at the structure, which DFT may not use (12 atoms): 12 s on 4 vCPUs (AMD EPYC).", "r²SCAN single point, 8 runs (12 atoms): from 11 s (144 k-points, light settings) to 38 s (144 k-points, spin-polarised, light settings) on 4 vCPUs (AMD EPYC), summing to 3.4 min.", "r²SCAN single point, 3 runs (spin-polarised, light settings): from 12 s (12 atoms, 144 k-points) to 22 s (24 atoms, 72 k-points) on 16 vCPUs (AMD EPYC), summing to 54 s.", "r²SCAN relaxation (12 atoms, 168 k-points, 5 steps): 9 s on 16 vCPUs (AMD EPYC).", "r²SCAN single point with band energies (12 atoms, 200 k-points, bands at 198 k-points): 12 s on 16 vCPUs (AMD EPYC).", "r²SCAN single point with density of states (12 atoms, 108 k-points, 864-point k-mesh for the density of states): 11 s on 16 vCPUs (AMD EPYC).", "r²SCAN+SOC single point with density of states (12 atoms, 108 k-points, 864-point k-mesh for the density of states): 32 s on 16 vCPUs (AMD EPYC).", "Together these used 46 vCPU-minutes."]}}